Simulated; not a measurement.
{"formula": "CaTiO3", "space_group": "Pnma", "property": "band gap under pressure", "method": {"name": "r²SCAN, from cells of slightly less and more volume with the shape and atoms relaxed, at 0 K", "program": "dft", "known_error": "In our tests of r²SCAN on nine mostly stiff crystals without moments, the gap's dE/d ln V was on average 1.0 eV from the measured one and its dE/dP 7 meV per GPa, though a soft crystal's error per GPa can be many times that."}, "notes": ["The remaining notes are on the crystal's structure and ground state.", "The gap in r²SCAN is typically 20 to 30% too narrow, by our tests."], "structure": {"cell": {"a": 5.451, "b": 7.624, "c": 5.362}, "sites": [["Ca", "4c", 0.0419, 0.25, 0.4912], ["Ti", "4a", 0, 0, 0], ["O", "4c", 0.481, 0.25, 0.5768], ["O", "8d", 0.21, 0.5403, 0.7094]], "relaxed_in": "r²SCAN", "starting_structure": "a measured one from the Crystallography Open Database"}, "values": {"gap_slope_with_pressure_meV_per_GPa": 10.1, "gap_slope_with_log_volume_eV": -1.94, "least_direct_gap_slope_with_log_volume_eV": -1.94, "hydrostatic_bulk_modulus_GPa": 191}, "measured": ["The measured bulk modulus is 175 GPa, by ultrasonic interferometry, on a polycrystal (Sinelnikov et al., Physics and Chemistry of Minerals, 1998).", "Crystals usually soften as they warm, so a modulus that is measured at room temperature tends to lie below the true one at 0 K.", "Measured: bulk modulus 181 GPa (orthorhombic perovskite, 300 K, high-pressure XRD equation of state).", "Measured: bulk modulus 170.9 GPa (orthorhombic perovskite, single crystal, single-crystal XRD equation of state)."], "ground_state": {"method": "r²SCAN", "program": "dft", "energy_above_hull_meV_per_atom": 0, "band_gap_eV": 2.83, "magnetic_order": "none"}, "notes_on_the_results": {"notes": ["With 2% less and more volume (steps of 0.02 in ln V), and the shape and atoms relaxed, the pressure changes by +3.99 and −3.66 GPa, which is a bulk modulus of 191 GPa. Each 1% of volume changes a by 0.33%, b by 0.34% and c by 0.33%.", "The r²SCAN gap changes by +38 meV when squeezed and by −39 meV when stretched, so dE/d ln V is −1.94 eV and dE/dP is 10.1 meV per GPa.", "The gap stays direct, so the least direct gap has nearly the same slope."]}, "run_times": {"this_property": ["r²SCAN relaxation in a fixed cell, 6 runs (20 atoms, 200 k-points): from 22 s (2 steps) to 56 s (5 steps) on 16 vCPUs, summing to 3.5 min.", "r²SCAN single point with band energies (20 atoms, 36 k-points, bands at 42 k-points): 16 s on 4 vCPUs (Intel Xeon).", "r²SCAN single point with band energies, 2 runs (20 atoms, 36 k-points, bands at 54 k-points): 7 to 9 s each on 16 vCPUs (Intel Xeon).", "Together these used 61 vCPU-minutes."]}}